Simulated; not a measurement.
{"formula": "Sr2HoSbO6", "space_group": "P2_1/c", "property": "electronic permittivity and Born charges", "method": {"name": "HSE06 perturbation theory, with the ions held, on the structure from r²SCAN", "program": "our DFT code", "known_error": "In our tests of HSE06 on 19 crystals without moments, the electronic permittivity was typically 2% from the measured one, and at worst 35% too low, but no tested crystal had 4f in the core."}, "notes": ["The indices and the reflectance, at normal incidence, hold well below the gap and above the vibrations, and the polarisability is by Clausius and Mossotti's relation. A single permittivity is a mean over directions, and the single index and the reflectance follow from the mean electronic permittivity. The principal indices are listed lowest first, and the birefringence is their spread.", "Tensors have x along a and y in the plane of a and b, and a Born tensor is that of the atom at its site's listed position, with a row for each direction of the field. An element's sites are numbered in the structure's order.", "The structure's stability wasn't tested in HSE06.", "The values leave out spin–orbit coupling.", "The remaining notes are on the crystal's structure and ground state.", "Ho is calculated as trivalent, with its 4f electrons held in the core, so their moment and levels are left out. Its PAW file is pslibrary's, regenerated with an added f projector that was set by agreement with VASP.", "The gap in r²SCAN is usually too narrow, but the 4f levels that are left out, above all Pr's and Tb's, can really lie inside a wide gap, and make the real one narrower still.", "The ground state's values with spin–orbit coupling are our DFT code's without it, plus the changes that VASP finds in r²SCAN, since our DFT code can't add it with our PAW files that hold 4f electrons in the core."], "caution": "Some of these results are doubtful; see the notes after them.", "values": {"electronic_permittivity": 3.58, "refractive_index": 1.89, "principal_refractive_indices": [1.888, 1.891, 1.895], "birefringence": 0.008, "reflectance_below_the_gap": 0.095, "electronic_polarisability_Å3_per_formula_unit": 15.4, "electronic_permittivity_tensor": [[3.59, 0, 0], [0, 3.57, 0], [0, 0, 3.56]], "born_charges_e": [{"site": "Sr", "mean": 2.49, "tensor": [[2.53, -0.1, -0.02], [-0.11, 2.47, 0.01], [0, 0.02, 2.45]]}, {"site": "Ho", "mean": 4.1, "tensor": [[4.12, -0.2, 0.31], [0.12, 4.08, 0.06], [-0.21, 0.1, 4.1]]}, {"site": "Sb", "mean": 4.85, "tensor": [[4.83, -0.14, -0.23], [0.07, 4.86, -0.05], [0.14, -0.08, 4.86]]}, {"site": "O1", "mean": -2.32, "tensor": [[-1.93, -0.04, -0.07], [-0.08, -1.79, 0.02], [-0.02, 0, -3.25]]}, {"site": "O2", "mean": -2.32, "tensor": [[-2.57, 0.71, 0], [0.69, -2.56, 0.05], [0.01, 0.01, -1.84]]}, {"site": "O3", "mean": -2.32, "tensor": [[-2.51, -0.67, 0.04], [-0.72, -2.6, 0.05], [0.04, 0.09, -1.84]]}]}, "structure": {"cell": {"a": 5.804, "b": 5.847, "c": 10.051, "beta": 125.07}, "sites": [["Sr", "4e", 0.2578, 0.0315, 0.7505], ["Ho", "2a", 0, 0, 0], ["Sb", "2d", 0.5, 0, 0.5], ["O", "4e", 0.1905, 0.0187, 0.2642], ["O", "4e", 0.2675, 0.7023, 0.038], ["O", "4e", 0.3406, 0.228, 0.04]], "relaxed_in": "r²SCAN", "starting_structure": "a calculated one from the Materials Project"}, "ground_state": {"method": "r²SCAN", "program": "our DFT code", "energy_above_hull_meV_per_atom": 0, "magnetic_order_without_4f_moments": "none"}, "notes_on_the_results": {"notes": ["The field's k-mesh was a little too coarse. So HSE06's response is corrected by two thirds of the change that r²SCAN shows from that mesh to a converged one, since HSE06's electronic permittivity changed by about that share in our tests. Uncorrected, the mean electronic permittivity is 3.54.", "The remaining notes are on the crystal's structure and ground state.", "Learned potentials relaxed some other structures of this formula and put them higher, and DFT didn't calculate them, so one may still be lower."]}, "run_times": {"this_property": ["Our DFT code, HSE06 single point (20 atoms, 8 k-points): 26 s on 16 vCPUs (AMD EPYC).", "Our DFT code, HSE06 DFPT permittivity and Born charges with their ground state (20 atoms, 8 k-points): 6.6 min on 16 vCPUs (AMD EPYC).", "Our DFT code, r²SCAN DFPT permittivity and Born charges with their ground state, 2 runs (20 atoms): 39 s (8 k-points) and 2.5 min (36 k-points, 144-point k-mesh for the field's response in a reduced basis) on 16 vCPUs.", "Together these used 2.7 vCPU-hours."]}}